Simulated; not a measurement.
{"formula": "Gd2C2Cl", "space_group": "C2/c", "property": "relaxed structure and formation energy", "method": {"name": "r²SCAN", "program": "dft", "known_error": "On compounds other than oxides and halides in our tests, it missed measured formation enthalpies by 0.06 eV per atom and volumes by 1.6% on average. Its competing phases and elements may have used any of our builds. Put on one zero, their energies agreed within 0.13 meV per atom in nine of ten, but about one magnetic run in fifty ended in another state."}, "notes": ["A learned potential took the relaxation's first steps, and DFT finished it. No distortion of lower symmetry was looked for, except any that an order of spins or orbitals brings, so the crystal may be unstable against one.", "The hull is built from a list of measured and predicted phases of these elements, in the same method. Most of those were relaxed by a learned potential and then loosely by DFT, which in a few left the potential's cell as it was.", "The states at the Fermi level are averaged over about 0.1 eV.", "Our list of phases has no other structure of this formula, so none was compared.", "r²SCAN can choose the wrong magnetic order in a metal."], "structure": {"cell": {"a": 14.441, "b": 3.999, "c": 6.552, "beta": 103.12}, "sites": [["Gd", "8f", 0.1518, 0.1909, 0.1542], ["C", "8f", 0.2197, 0.365, 0.5268], ["Cl", "4e", 0, 0.7471, 0.25]], "relaxed_in": "r²SCAN", "before_relaxation": {"source": "a calculated one, made by putting other elements into a structure from the Materials Project or the Crystallography Open Database and relaxing it with the learned potential PET-OMat", "space_group": "C2/c", "cell": {"a": 14.488, "b": 4.091, "c": 6.604, "beta": 104.02}, "sites": [["Gd", "8f", 0.1543, 0.1837, 0.1407], ["C", "8f", 0.2212, 0.3706, 0.5228], ["Cl", "4e", 0, 0.7784, 0.25]]}}, "values": {"formation_energy_eV_per_atom": -1.066, "energy_above_hull_meV_per_atom": 0, "cohesive_energy_eV_per_atom": 5.98, "band_gap_eV": 0.0, "states_at_fermi_level_per_eV_per_atom": 0.23, "unenhanced_sommerfeld_coefficient_mJ_per_K2_per_mol_of_atoms": 0.53, "density_g_per_cm3": 6.74, "volume_Å3_per_atom": 18.42, "magnetic_order": "antiferromagnetic", "kind_of_order_is_decided_in_this_method": true, "net_moment_μB_per_formula_unit": 0.0, "dimensions_of_bonding": 3, "is_polar": false, "nearest_neighbours_Å": {"C–C": 1.37, "Gd–C": 2.28, "Gd–Cl": 3.0}, "neighbours": {"Gd": "5 C at 2.28 to 2.75 Å and 3 Cl (1 at 3.00, 1 at 3.04 and 1 at 3.28 Å)", "C": "1 C at 1.37 Å and 5 Gd at 2.28 to 2.75 Å", "Cl": "6 Gd (2 at 3.00, 2 at 3.04 and 2 at 3.28 Å)"}, "shortest_distances_of_other_pairs_Å": {"Gd–Gd": 3.46}, "lowest_mixture_of_other_formulas": [{"formula": "Gd4C2Cl3", "space_group": "Pnma", "share_of_atoms": 0.45, "formation_energy_eV_per_atom": -1.544, "structure_is_from": "the Materials Project"}, {"formula": "Gd4C7", "space_group": "P2_1/c", "share_of_atoms": 0.275, "formation_energy_eV_per_atom": -0.361, "structure_is_from": "our own calculations"}, {"formula": "Gd4C5Cl2", "space_group": "C2/m", "share_of_atoms": 0.275, "formation_energy_eV_per_atom": -0.989, "structure_is_by_analogy": true}], "energy_above_that_mixture_meV_per_atom": 0}, "notes_on_the_results": {"notes": ["Through its 5 C and 3 Cl, Gd shares faces with 4 Gd, edges with 10 Gd, and corners with 3 Gd.", "The formation energy is relative to ferromagnetic hcp Gd, graphite and Cl₂ molecules.", "Its electrons could fill whole bands, but these overlap the next by at least 1.55 eV."]}, "run_times": {"relaxation_and_ground_state": ["r²SCAN single point (10 atoms, 72 k-points, spin-polarised): 24 s on 4 vCPUs (Intel Xeon).", "r²SCAN single point, 14 runs (spin-polarised): from 13 s (20 atoms, 120 k-points, light settings) to 56 s (20 atoms, 144 k-points, light settings) on 16 vCPUs, summing to 6.3 min.", "r²SCAN relaxation, 2 runs (10 atoms, 225 k-points, spin-polarised): 35 s (7 steps) and 36 s (5 steps) on 16 vCPUs (Intel Xeon).", "r²SCAN single point with band energies (10 atoms, 540 k-points, bands at 333 k-points, spin-polarised): 82 s on 16 vCPUs (Intel Xeon).", "Together these used 2.4 vCPU-hours."]}}